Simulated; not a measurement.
{"material": "bilayer Mg₂Ga₂Se₅", "family": "van der Waals bilayers", "design": {"layer": "Mg2Ga2Se5"}, "joint": "bilayer Mg₂Ga₂Se₅", "method": "Two layers in vacuum, at 0 K, with their atoms and lattice relaxed in r²SCAN+rVV10 (PAW, 500 eV, and 700 eV for the lattice). They are also pressed up to 1.2 Å closer and relaxed again, and the lower minimum is kept. Stiffnesses are those between the layers' centres of mass, with each plane of atoms free to move as a whole, and that for shear is the mean of two directions. The parted layers keep the joint's lattice. Where a crystal has two unlike gaps that alternate, only one is calculated. Band gaps are found on a k-mesh, where any spin–orbit shift is r²SCAN's, and any shift to HSE06 is interpolated from a mesh that may be coarser. Energies and forces have no spin–orbit coupling or dipole correction. No other stacking, magnetic order or charge-density wave is sought.", "check_against_measurements": {"summary": "Against the shear modes of few-layer graphene, hBN and 18 stacks of chalcogenides, measured by Raman scattering or pump and probe, the mean shear stiffness was 38% off in a change between two of them, and it met the check's bar only without Bi₂Te₃ (Zhao et al., 2014), which had been set aside beforehand. It was too low in every case, and by 26 to 62% in the tellurides, among them MnBi₂Te₄ (Bartram et al., 2022), the only magnet or ternary, and one crystal's softer direction was threefold off (Froehlicher et al., 2017). Against breathing modes the normal stiffness was too low in 17 of 20 crystals, and most of its error is from Bi₂Te₃ and MnBi₂Te₄, whose measurements others contradict. The gap was 0.15 Å wider on average than 26 bulk crystals' (Crystallography Open Database), or 0.08 Å without the four whose outermost atoms are pnictogens. The work of separation missed its bar, and at 0.19 J/m² off in a change did no better than predicting none.", "properties": {"shear stiffness": {"bar": "met", "least_change_taken_as_resolved": "40%"}, "normal stiffness": {"bar": "missed, with an error in a change of 76% on all 20 crystals, against a bar of 28%, and 104% for predicting no change", "least_change_taken_as_resolved": "80%"}, "gap between the layers": {"bar": "missed, with an error in a change of 0.33 Å, against a bar of 0.15, and 0.64 for predicting no change", "least_change_taken_as_resolved": "0.35 Å"}}, "failed": {"work of separation": "an error in a change of 0.19 J/m², against a bar of 0.10 and 0.19 for predicting no change"}}, "start": "The layers began as they lie in a library's structure of the crystal, which a learned potential had relaxed. The library doesn't list that structure as measured. Their gap began at 3.88 Å. Once relaxed, they were pressed 1.2 Å closer and relaxed again, which led to the same energy, within 0.002 J/m².", "spins": "The calculation has no spin polarisation.", "k_mesh": [16, 16], "values": {"normal_stiffness_GPa_per_nm": 38.4, "breathing_mode_per_cm": 17.0, "breathing_mode_share_of_rigid_motion": 0.99, "shear_stiffness_GPa_per_nm": 10.4, "shear_modes_per_cm": [8.7, 8.8], "gap_between_outermost_nuclei_angstrom": 3.272, "nearest_atoms": "Se–Se", "nearest_distance_angstrom": 3.97, "work_of_separation_J_per_m2": 0.255, "rigid_pull_angstrom_and_J_per_m2": [[-0.362, 0.044], [-0.182, 0.0092], [-0.002, 0.0], [0.178, 0.0061], [0.358, 0.0207], [0.538, 0.0394], [0.718, 0.0595], [0.898, 0.0793], [1.078, 0.0977]], "one_layer_as_it_lies_in_the_joint": {"method": "HSE06 plus r²SCAN's spin–orbit shift", "band_gap_eV": 1.48}, "bilayer": {"method": "HSE06 plus r²SCAN's spin–orbit shift", "band_gap_eV": 1.36}}, "structure_before_relaxing": {"lattice_angstrom": [[3.9618, 0.0, 0.0], [-1.9809, 3.431, 0.0], [0.0, 0.0, 45.36]], "symbols": ["Mg", "Se", "Se", "Mg", "Ga", "Se", "Se", "Ga", "Se", "Mg", "Se", "Se", "Mg", "Ga", "Se", "Se", "Ga", "Se"], "positions_angstrom": [[0.0, 2.287, 15.94], [1.981, 1.144, 17.306], [0.0, 0.0, 14.348], [1.981, 1.144, 12.757], [1.981, 1.144, 19.652], [0.0, 2.287, 11.391], [0.0, 2.287, 20.742], [0.0, 2.287, 9.045], [1.981, 1.144, 7.955], [0.0, 2.287, 32.603], [1.981, 1.144, 33.969], [0.0, 0.0, 31.012], [1.981, 1.144, 29.42], [1.981, 1.144, 36.315], [0.0, 2.287, 28.054], [0.0, 2.287, 37.405], [0.0, 2.287, 25.708], [1.981, 1.144, 24.618]], "layer": [0, 0, 0, 0, 0, 0, 0, 0, 0, 1, 1, 1, 1, 1, 1, 1, 1, 1]}, "structure": {"lattice_angstrom": [[3.879, 0.0, 0.0], [-1.9395, 3.3593, 0.0], [0.0, 0.0, 43.2]], "symbols": ["Mg", "Se", "Se", "Mg", "Ga", "Se", "Se", "Ga", "Se", "Mg", "Se", "Se", "Mg", "Ga", "Se", "Se", "Ga", "Se"], "positions_angstrom": [[0.0, 2.24, 15.189], [1.94, 1.12, 16.579], [0.0, 0.0, 13.597], [1.94, 1.12, 12.005], [1.94, 1.12, 18.885], [0.0, 2.24, 10.615], [0.0, 2.24, 19.965], [0.0, 2.24, 8.308], [1.94, 1.12, 7.227], [0.0, 2.24, 31.197], [1.94, 1.12, 32.587], [0.0, 0.0, 29.605], [1.94, 1.12, 28.013], [1.94, 1.12, 34.894], [0.0, 2.24, 26.623], [0.0, 2.24, 35.975], [0.0, 2.24, 24.317], [1.94, 1.12, 23.237]], "layer": [0, 0, 0, 0, 0, 0, 0, 0, 0, 1, 1, 1, 1, 1, 1, 1, 1, 1]}, "run_times": ["r²SCAN+rVV10 relaxation of the lattice in the DFT code, 2 runs (18 atoms): 165 to 304 s each on 16 vCPUs (AMD EPYC, Intel Xeon).", "r²SCAN+rVV10 relaxation, 3 runs (9 to 18 atoms): 13 to 34 s each on 16 vCPUs (AMD EPYC, Intel Xeon).", "r²SCAN+rVV10 single points, 13 runs (18 atoms): 61 to 731 s each on 16 vCPUs (AMD EPYC).", "r²SCAN+rVV10 band edges, 4 runs (9 to 18 atoms): 7 to 30 s each on 16 vCPUs (AMD EPYC, Intel Xeon).", "r²SCAN spin–orbit band edges (9 atoms): 44 s on 16 vCPUs (AMD EPYC).", "HSE06 band edges, 2 runs (9 to 18 atoms): 24 to 126 s each on 16 vCPUs (AMD EPYC, Intel Xeon).", "r²SCAN spin–orbit band edges (18 atoms): 61 s on 60 vCPUs (AMD EPYC)."]}